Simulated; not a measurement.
{"formula": "Y2CI2", "space_group": "P-3m1", "property": "relaxed structure and formation energy", "method": {"name": "r²SCAN+rVV10", "program": "our DFT code", "known_error": "On layered crystals in our tests, it missed measured formation enthalpies by 0.08 eV per atom and volumes by 1.9% on average. Its competing phases and elements may have used any of our builds. Put on one zero, their energies agreed within 0.13 meV per atom in nine of ten, but about one magnetic run in fifty ended in another state."}, "notes": ["A learned potential took the relaxation's first steps, and DFT finished it. No distortion of lower symmetry was looked for, except any that an order of spins or orbitals brings, so the crystal may be unstable against one.", "The values with spin–orbit coupling rest on a further run, with no atom moved. All the others leave it out. In our tests on six compounds, our DFT code and VASP differed by 0.01 eV per atom on average in the coupling's effect on the formation energy.", "The hull is built from a list of measured and predicted phases of these elements, in the same method. Most of those were relaxed by a learned potential and then loosely by DFT, which in a few left the potential's cell as it was.", "In our tests the cohesive energies of 22 transition metals missed by 0.4 eV per atom on average, and a compound carries its elements' errors in proportion.", "The formation energy is relative to hcp Y (ferromagnetic in r²SCAN+rVV10, unlike the real metal; the moments lower that metal by about 40 meV per Y atom), graphite and solid I₂.", "Our list of phases has no other structure of this formula, so none was compared.", "With spin–orbit coupling a gap in r²SCAN+rVV10 is usually too narrow, so it needn't be nearer the real one than the gap without."], "caution": "Some of these results are doubtful; see the notes after them.", "values": {"formation_energy_eV_per_atom": -1.207, "energy_above_hull_meV_per_atom": 0, "cohesive_energy_eV_per_atom": 5.07, "band_gap_eV": 0.76, "gap_is_direct": false, "least_direct_gap_eV": 1.16, "density_g_per_cm3": 5.46, "volume_Å3_per_atom": 26.98, "magnetic_order": "none", "formation_energy_with_spin_orbit_eV_per_atom": -1.196, "band_gap_with_spin_orbit_eV": 0.52, "least_direct_gap_with_spin_orbit_eV": 1.14, "dimensions_of_bonding": 2, "is_polar": false, "nearest_neighbours_Å": {"Y–C": 2.58, "Y–I": 3.1}, "neighbours": {"Y": "3 C at 2.58 Å, 3 I at 3.10 Å and 3 Y at 3.44 Å [YC₃I₃ octahedron, angles 77 to 97°]", "C": "6 Y at 2.58 Å", "I": "3 Y at 3.10 Å"}, "lowest_mixture_of_other_formulas": [{"formula": "Y4C2I3", "space_group": "Pnma", "share_of_atoms": 0.6, "formation_energy_eV_per_atom": -1.099, "structure_is_by_analogy": true}, {"formula": "Y2CI3", "space_group": "Pnnm", "share_of_atoms": 0.4, "formation_energy_eV_per_atom": -1.35, "structure_is_by_analogy": true}], "energy_above_that_mixture_meV_per_atom": -7}, "structure": {"cell": {"a": 3.858, "c": 10.469}, "sites": [["Y", "2d", "1/3", "2/3", 0.1251], ["C", "1a", 0, 0, 0], ["I", "2d", "1/3", "2/3", 0.6692]], "relaxed_in": "r²SCAN+rVV10", "before_relaxation": {"source": "a calculated one from the Materials Project", "space_group": "P-3m1", "cell": {"a": 3.878, "c": 11.069}, "sites": [["Y", "2d", "1/3", "2/3", 0.1183], ["C", "1a", 0, 0, 0], ["I", "2d", "1/3", "2/3", 0.687]]}}, "notes_on_the_results": {"notes": ["Through its 3 C and 3 I, Y shares edges with 9 Y, and corners with 3 Y (Y–C–Y 180°).", "The strongest bonds, judged by their lengths, form layers, and the shortest contact between those is I–I at 4.18 Å.", "No moments survive from a start with parallel spins.", "The band gap is indirect, from Γ to M. The least direct gap lies at M.", "At its size, the gap in r²SCAN+rVV10 is typically 20 to 40% too narrow, by our tests, and can be under half the real one."]}, "run_times": {"relaxation_and_ground_state": ["Our DFT code, r²SCAN+rVV10 single point, 3 runs (5 atoms): from 9 s (72 k-points, spin-polarised) to 12 s (400 k-points) on 4 vCPUs, summing to 30 s.", "Our DFT code, r²SCAN+rVV10 relaxation, 2 runs (5 atoms): 3 s (400 k-points, 2 steps) and 4 s (144 k-points, 7 steps) on 16 vCPUs (AMD EPYC).", "Our DFT code, r²SCAN+rVV10 single point with band energies, 2 runs (5 atoms, 192 k-points): 10 s (bands at 9 k-points) and 17 s (bands at 116 k-points) on 4 vCPUs (Intel Xeon Platinum 8259CL).", "Our DFT code, r²SCAN+rVV10+SOC single point with band energies, 2 runs (5 atoms, 144 k-points): 8 s (bands at 10 k-points) and 12 s (with a search for the band edges over many further k-points) on 4 vCPUs.", "Together these used 7.0 vCPU-minutes."]}}